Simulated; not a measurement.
{"formula": "La6CoIr2Au", "space_group": "R3", "property": "relaxed structure and formation energy", "method": {"name": "r²SCAN", "program": "our DFT code", "known_error": "On alloys and other crystals with few anions or none in our tests, it missed measured formation enthalpies by 0.05 eV per atom and volumes by 1.5% on average. Its competing phases and elements may have used any of our builds. Put on one zero, their energies agreed within 0.13 meV per atom in nine of ten, but about one magnetic run in fifty ended in another state."}, "notes": ["A learned potential took the relaxation's first steps, and DFT finished it. No distortion of lower symmetry was looked for, except any that an order of spins or orbitals brings, so the crystal may be unstable against one.", "The values with spin–orbit coupling rest on a further run, with no atom moved. All the others leave it out. In our tests on six compounds, our DFT code and VASP differed by 0.01 eV per atom on average in the coupling's effect on the formation energy.", "The hull is built from a list of measured and predicted phases of these elements, in the same method. Most of those were relaxed by a learned potential and then loosely by DFT, which in a few left the potential's cell as it was.", "In our tests the cohesive energies of 22 transition metals missed by 0.4 eV per atom on average, and a compound carries its elements' errors in proportion.", "The states at the Fermi level are averaged over about 0.1 eV.", "A label such as La1 counts that element's sites, in the structure's order.", "The formation energy is relative to double hcp La, ferromagnetic fcc Co (lower in r²SCAN than its usual form), fcc Ir and fcc Au.", "Our list of phases has no other structure of this formula, so none was compared.", "r²SCAN puts the magnetic metals Cr, Fe and Co too low in energy beside many of their compounds, so one that has been made can seem unstable, most of all where that element is among its competing phases. In our tests, the formation energies of CoSb, Co₂P, Zr₂Co, HfCo₂, FeGe, FeSi and Cr₃Si lay about 0.1 to 0.2 eV per atom above measured ones, but those of Pt's alloys with Cr or Fe (CrPt₃, FePt, FePt₃ and Fe₃Pt) lay about as far below."], "structure": {"cell": {"a": 7.243, "c": 20.098}, "sites": [["La", "9b", 0.0037, 0.3483, 0], ["La", "9b", 0.0304, 0.6893, 0.1595], ["Co", "3a", 0, 0, 0.4141], ["Ir", "3a", 0, 0, 0.0745], ["Ir", "3a", 0, 0, 0.5837], ["Au", "3a", 0, 0, 0.9103]], "relaxed_in": "r²SCAN", "before_relaxation": {"source": "a calculated one from the Alexandria database", "space_group": "R3", "cell": {"a": 7.258, "c": 20.135}, "sites": [["La", "9b", 0.0032, 0.3503, 0], ["La", "9b", 0.0279, 0.6888, 0.1594], ["Co", "3a", 0, 0, 0.4143], ["Ir", "3a", 0, 0, 0.074], ["Ir", "3a", 0, 0, 0.5828], ["Au", "3a", 0, 0, 0.9114]]}}, "values": {"formation_energy_eV_per_atom": -0.506, "energy_above_hull_meV_per_atom": 110, "cohesive_energy_eV_per_atom": 5.1, "band_gap_eV": 0.0, "states_at_fermi_level_per_eV_per_atom": 0.71, "unenhanced_sommerfeld_coefficient_mJ_per_K2_per_mol_of_atoms": 1.68, "density_g_per_cm3": 8.04, "volume_Å3_per_atom": 30.44, "magnetic_order": "none", "formation_energy_with_spin_orbit_eV_per_atom": -0.491, "band_gap_with_spin_orbit_eV": 0.0, "states_at_fermi_level_with_spin_orbit_per_eV_per_atom": 0.75, "dimensions_of_bonding": 3, "is_polar": true, "nearest_neighbours_Å": {"La–Co": 2.78, "La–Ir": 2.91, "La–Au": 3.09}, "neighbours": {"La1": "1 Co at 2.85 Å, 2 Ir at 2.91 and 2.92 Å, 1 Au at 3.09 Å and 8 La at 3.92 to 4.15 Å", "La2": "1 Co at 2.78 Å, 2 Ir at 2.92 Å, 1 Au at 3.11 Å and 8 La at 3.92 to 4.15 Å", "Co": "6 La (3 at 2.78 and 3 at 2.85 Å) [octahedron]", "Ir1": "6 La at 2.92 Å and 1 Au at 3.30 Å", "Ir2": "6 La (3 at 2.91 and 3 at 2.92 Å) [octahedron, angles 85 to 95°]", "Au": "6 La (3 at 3.09 and 3 at 3.11 Å) and 1 Ir at 3.30 Å"}, "shortest_distances_of_other_pairs_Å": {"Co–Ir": 3.41}, "lowest_mixture_of_other_formulas": [{"formula": "La7Ir3", "space_group": "P6_3mc", "share_of_atoms": 0.5, "formation_energy_eV_per_atom": -0.635, "structure_is_from": "the Materials Project"}, {"formula": "La5IrAu2", "space_group": "Pnma", "share_of_atoms": 0.4, "formation_energy_eV_per_atom": -0.747, "structure_is_by_analogy": true}, {"formula": "Co", "share_of_atoms": 0.1}], "energy_above_that_mixture_meV_per_atom": 110}, "notes_on_the_results": {"notes": ["No lower state came from starting with parallel or opposed spins."]}, "run_times": {"relaxation_and_ground_state": ["The learned potential PET-OMat, first guess at the structure, which DFT may not use (10 atoms): 10 s on 4 vCPUs (AMD EPYC).", "Our DFT code, r²SCAN single point, 7 runs (10 atoms): from 21 s (128 k-points, light settings) to 65 s (50 k-points, spin-polarised) on 4 vCPUs (AMD EPYC), summing to 5.0 min.", "Our DFT code, r²SCAN single point, 5 runs: from 17 s (10 atoms, 7×7×7 k-mesh) to 35 s (10 atoms, 5×5×5 k-mesh, spin-polarised, light settings) on 16 vCPUs (AMD EPYC), summing to 2.2 min.", "Our DFT code, r²SCAN relaxation (10 atoms, 5×5×5 k-mesh, 5 steps): 18 s on 16 vCPUs (AMD EPYC).", "Our DFT code, r²SCAN single point with band energies (10 atoms, 196 k-points, bands at 145 k-points): 32 s on 16 vCPUs (AMD EPYC).", "Our DFT code, r²SCAN single point with density of states (10 atoms, 4×4×4 k-mesh, 8×8×8 k-mesh for the density of states): 19 s on 16 vCPUs (AMD EPYC).", "Our DFT code, r²SCAN+SOC single point with density of states (10 atoms, 4×4×4 k-mesh, 8×8×8 k-mesh for the density of states): 66 s on 16 vCPUs (AMD EPYC).", "Together these used 92 vCPU-minutes."]}}